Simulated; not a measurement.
{"formula": "SrZr(AsO4)2", "space_group": "P-3m1", "property": "electric field gradients and quadrupole couplings", "method": {"name": "r²SCAN", "program": "dft", "known_error": "In our tests on 74 crystals, 83 quadrupole couplings of various elements lay typically 10% from the measured ones, and within 25% four times in five, though small ones can be far off."}, "notes": ["The gradients are for atoms at rest. Vzz is the tensor's principal value of largest size. A coupling is the size of eQVzz/h, for the isotope's tabulated quadrupole moment Q (Stone, IAEA, INDC(NDS)-0833, 2021). A site's number counts its element's sites in the structure's order.", "The remaining notes are on the crystal's structure and ground state.", "The gap in r²SCAN is typically 20 to 30% too narrow, by our tests."], "values": {"sites": {"Sr": {"Vzz_1e21_V_per_m2": -6.4, "asymmetry": 0.0, "isotope": "87Sr", "quadrupole_coupling_size_MHz": 47.2, "highest_NQR_line_MHz": 7.87}, "Zr": {"Vzz_1e21_V_per_m2": -5.09, "asymmetry": 0.0, "isotope": "91Zr", "quadrupole_coupling_size_MHz": 21.6, "highest_NQR_line_MHz": 6.49}, "As": {"Vzz_1e21_V_per_m2": -9.33, "asymmetry": 0.0, "Vzz_axis": "along c (towards a neighbouring O)", "isotope": "75As", "quadrupole_coupling_size_MHz": 70.2, "highest_NQR_line_MHz": 35.1}, "O1": {"Vzz_1e21_V_per_m2": 13.7, "asymmetry": 0.0, "isotope": "17O", "quadrupole_coupling_size_MHz": 8.46, "highest_NQR_line_MHz": 2.54}, "O2": {"Vzz_1e21_V_per_m2": 12.0, "asymmetry": 0.17, "isotope": "17O", "quadrupole_coupling_size_MHz": 7.4, "highest_NQR_line_MHz": 2.21}}}, "structure": {"cell": {"a": 5.471, "c": 7.047}, "sites": [["Sr", "1a", 0, 0, 0], ["Zr", "1b", 0, 0, 0.5], ["As", "2d", "1/3", "2/3", 0.225], ["O", "2d", "1/3", "2/3", 0.9912], ["O", "6i", 0.1668, 0.8332, 0.3112]], "relaxed_in": "r²SCAN", "starting_structure": "a calculated one from the Alexandria database"}, "ground_state": {"method": "r²SCAN", "program": "dft", "energy_above_hull_meV_per_atom": 46, "magnetic_order": "none"}, "notes_on_the_results": {"notes": ["By Löwdin's projections, As's p orbital along the axis of Vzz holds 0.66 electrons, and the two across it 0.66 each on average. These counts move charge from anions to cations, so they compare only between sites with like neighbours, and to about 0.03 electron. In our tests an imbalance of under 0.2 electron followed the gradient poorly.", "The remaining notes are on the crystal's structure and ground state.", "The crystal's relaxation began in space group P-3 with 12 atoms in the primitive cell, and ended within 0.03 Å of the higher symmetry of space group P-3m1."]}, "run_times": {"this_property": ["r²SCAN single point with electric field gradients (12 atoms, 294 k-points): 15 s on 4 vCPUs (AMD EPYC).", "r²SCAN single point (12 atoms, 294 k-points): 15 s on 4 vCPUs (AMD EPYC).", "Together these used 2.0 vCPU-minutes."]}}